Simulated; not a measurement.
{"formula": "TlCuNpSe3", "space_group": "Cmcm", "property": "electric field gradients and quadrupole couplings", "method": {"name": "r²SCAN+rVV10", "program": "dft", "known_error": "In our tests on 74 crystals, none a known magnet or with a U, 83 quadrupole couplings lay typically 10% from the measured ones, but small ones can be far off, and in four salts with nearly degenerate d orbitals Fe's Mössbauer splittings were mostly 1.6 to 3 times too large."}, "notes": ["The gradients are for atoms at rest. Vzz is the tensor's principal value of largest size. A coupling is the size of eQVzz/h, for the isotope's tabulated quadrupole moment Q (Stone, IAEA, INDC(NDS)-0833, 2021). A site's number counts its element's sites in the structure's order.", "Spin–orbit coupling is left out, which can move the gradients at and beside Tl and Np. In our tests it moved some heavy elements' by next to nothing, and Bi's in Bi₂Se₃ by over half.", "We haven't compared a gradient at Tl with measurement, so the known error doesn't cover it.", "The gradients are those of the magnetic state, whose order, uneven filling of the orbitals or slight distortion can give a site a gradient or an asymmetry that the structure's symmetry forbids. Where it makes a site's atoms differ, the largest is given. An NQR line leaves out the hyperfine field of that order, which would split it.", "The remaining notes are on the crystal's structure and ground state.", "A partly filled 5f shell has several states in r²SCAN, and a calculation can end in one that is up to 0.1 eV per atom above the lowest, with another gap and another ranking of the magnetic orders.", "The ground state's moments on neptunium are the spins alone, without the orbital moments that spin–orbit coupling brings. The real moments on neptunium, and their order, may be quite different, or they may vanish.", "r²SCAN puts the filled 5f levels of neptunium too high and the empty ones too low, so the real gap may be much wider than r²SCAN's.", "r²SCAN+rVV10 can choose the wrong magnetic order, or give one to a crystal that really has none."], "caution": "Some of these results are doubtful; see the notes after them.", "structure": {"cell": {"a": 4.074, "b": 14.24, "c": 10.623}, "sites": [["Tl", "4c", 0, 0.2522, 0.25], ["Cu", "4c", 0, 0.5357, 0.25], ["Np", "4a", 0, 0, 0], ["Se", "4c", 0, 0.9354, 0.25], ["Se", "8f", 0, 0.3693, 0.5611]], "relaxed_in": "r²SCAN+rVV10", "starting_structure": "a calculated one from the Alexandria database"}, "values": {"sites": {"Tl": {"Vzz_1e21_V_per_m2": 3.29, "asymmetry": 0.25}, "Cu": {"Vzz_1e21_V_per_m2": 0.44, "asymmetry": 0.14, "Vzz_axis": "along b", "isotope": "63Cu", "quadrupole_coupling_size_MHz": 2.33, "highest_NQR_line_MHz": 1.17}, "Np": {"Vzz_1e21_V_per_m2": null}, "Se1": {"Vzz_1e21_V_per_m2": -9.58, "asymmetry": 0.97}, "Se2": {"Vzz_1e21_V_per_m2": 9.53, "asymmetry": 0.22}}}, "ground_state": {"method": "r²SCAN+rVV10", "program": "dft", "energy_above_hull_meV_per_atom": 0, "magnetic_order": "antiferromagnetic"}, "notes_on_the_results": {"notes": ["In 10²¹ V/m², Vzz comes out as +6.86 (asymmetry 0.82) at Np. That isn't given as a value, since the f shell may be partly filled, and this calculation can't be relied on for which of its orbitals are filled.", "By Löwdin's projections, Cu's d orbitals hold 9.74 electrons, and dxy + dx²−y² − (dxz + dyz)/2 − dz² is −0.02, with z along the axis of Vzz. These counts move charge from anions to cations, so they compare only between sites with like neighbours, and to about 0.03 electron. A positive imbalance makes Vzz more positive, but uneven p orbitals, which aren't counted, often outweigh it.", "Where the asymmetry is near 1, Vzz's sign and axis say little.", "The remaining notes are on the crystal's structure and ground state.", "The ground state's band edges weren't searched for again with spin–orbit coupling, so its gap with that may be too wide."]}, "run_times": {"this_property": ["r²SCAN+rVV10 single point with electric field gradients (24 atoms, 72 k-points, spin-polarised): 6.6 min on 16 vCPUs (Intel Xeon).", "r²SCAN+rVV10 single point (24 atoms, 72 k-points, spin-polarised): 6.3 min on 16 vCPUs (Intel Xeon).", "Together these used 3.4 vCPU-hours."]}}